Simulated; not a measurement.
{"formula": "Mg2SeS", "space_group": "I-42d", "property": "band gap", "method": {"name": "HSE06, without phonons or spin–orbit coupling, but for the values that name the coupling", "program": "dft", "known_error": "In our tests on 150 semiconductors to which it gave 1 to 4 eV, HSE06 missed the measured gap by 0.3 eV on average, and was up to about 1 eV too narrow in ionic ones."}, "notes": ["In our tests on 16 gaps under 4 eV, HSE06 with the coupling was 0.2 eV narrower than measured on average, and it can be 1 eV narrower in an ionic crystal."], "values": {"band_gap_eV": 3.96, "gap_type": "direct", "valence_top_at": "Γ", "conduction_bottom_at": "Γ", "least_direct_gap_eV": 3.96, "band_gap_with_spin_orbit_eV": 3.89}, "structure": {"cell": {"a": 5.806, "c": 11.587}, "sites": [["Mg", "8d", 0.266, 0.25, 0.125], ["Se", "4a", 0, 0, 0], ["S", "4b", 0, 0, 0.5]], "relaxed_in": "r²SCAN", "starting_structure": "a calculated one from the Alexandria database"}, "ground_state": {"method": "r²SCAN", "program": "dft", "energy_above_hull_meV_per_atom": 22, "band_gap_eV": 3.64, "magnetic_order": "none"}, "notes_on_the_results": {"notes": ["The gap with spin–orbit coupling is HSE06's, less the 0.07 eV that the coupling takes from the gap in r²SCAN on this structure."]}, "run_times": {"this_property": ["HSE06 single point with band energies (8 atoms, 32 k-points, bands at 3 k-points): 16 s on 16 vCPUs (AMD EPYC).", "r²SCAN+SOC single point with band energies (8 atoms, 75 k-points, with a search for the band edges over many further k-points): 19 s on 16 vCPUs (AMD EPYC).", "Together these used 9.3 vCPU-minutes.", "Of these, the runs added for a study of the band edges with spin–orbit coupling (methods run: r²SCAN+SOC) used 5.1 vCPU-minutes.", "A calculation may also rest on runs that weren't added for it."]}}